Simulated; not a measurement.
{"formula": "Ce4Rh12Si", "space_group": "Im-3m", "property": "electric field gradients and quadrupole couplings", "method": {"name": "r²SCAN", "program": "dft", "known_error": "In our tests on 74 crystals, 83 quadrupole couplings of various elements lay typically 10% from the measured ones, and within 25% four times in five, though small ones can be far off."}, "notes": ["The gradients are for atoms at rest. Vzz is the tensor's principal value of largest size. A site's number counts its element's sites in the structure's order.", "Spin–orbit coupling is left out, which can move the gradients at and beside Ce. In our tests it moved some heavy elements' by next to nothing, and Bi's in Bi₂Se₃ by over half.", "The remaining notes are on the crystal's structure and ground state.", "r²SCAN leaves the 4f electron of trivalent Ce at the Fermi level, which can make an insulator a metal. A partly filled 4f shell has several states in r²SCAN, and a calculation can end in one that is up to 0.1 eV per atom above the lowest."], "structure": {"cell": {"a": 8.244}, "sites": [["Ce", "8c", 0.25, 0.25, 0.25], ["Rh", "12d", 0.25, 0, 0.5], ["Rh", "12e", 0.2789, 0, 0], ["Si", "2a", 0, 0, 0]], "relaxed_in": "r²SCAN", "starting_structure": "a calculated one from the Materials Project"}, "values": {"sites": {"Ce": {"Vzz_1e21_V_per_m2": null}, "Rh1": {"Vzz_1e21_V_per_m2": -9.15, "asymmetry": 0.0, "Vzz_axis": "along ⟨100⟩"}, "Rh2": {"Vzz_1e21_V_per_m2": -5.43, "asymmetry": 0.0, "Vzz_axis": "along ⟨100⟩ (towards a neighbouring Si)"}, "Si": {"Vzz_1e21_V_per_m2": 0.0}}}, "ground_state": {"method": "r²SCAN", "program": "dft", "energy_above_hull_meV_per_atom": 0, "magnetic_order": "none"}, "notes_on_the_results": {"notes": ["In 10²¹ V/m², Vzz comes out as −4.41 (asymmetry 0.00) at Ce. That isn't given as a value, since the f shell may be partly filled, and this calculation can't be relied on for which of its orbitals are filled.", "By Löwdin's projections, Rh1's d orbitals hold 8.26 electrons, and dxy + dx²−y² − (dxz + dyz)/2 − dz² is +0.07, with z along the axis of Vzz; Rh2's d orbitals hold 8.33 electrons, and dxy + dx²−y² − (dxz + dyz)/2 − dz² is +0.10, with z along the axis of Vzz. These counts move charge from anions to cations, so they compare only between sites with like neighbours, and to about 0.03 electron. A positive imbalance makes Vzz more positive, but uneven p orbitals, which aren't counted, often outweigh it."]}, "run_times": {"this_property": ["r²SCAN single point with electric field gradients (17 atoms, 9×9×9 k-mesh): 31 s on 16 vCPUs (AMD EPYC).", "r²SCAN single point with electric field gradients (17 atoms, 7×7×7 k-mesh): 45 s on 4 vCPUs (AMD EPYC).", "r²SCAN single point (17 atoms, 10×10×10 k-mesh): 44 s on 16 vCPUs (AMD EPYC).", "Together these used 23 vCPU-minutes."]}}